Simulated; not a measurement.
{"formula": "Ba6Ru3O14", "space_group": "P3", "property": "magnetic moments under pressure", "method": {"name": "r²SCAN, from cells of slightly less and more volume with the shape and atoms relaxed, at 0 K", "program": "dft", "known_error": "In our tests of r²SCAN on three strongly magnetic metals, the net moment's fall with pressure was within 12% of the measured one in two of them, but three times too small in YFe₂, and in 29 crystals whose d ln m/d ln V was 1 or more, another meta-GGA found no magnetic order in half, and typically differed by a factor of two in the rest."}, "notes": ["The remaining notes are on the crystal's structure and ground state.", "Without a U, r²SCAN can turn an insulating oxide or halide with moments into a metal.", "r²SCAN can give a metal moments that are too large, or that the real one lacks, and can choose the wrong order."], "caution": "The crystal's structure or ground state is in some doubt; see the notes after the results.", "structure": {"cell": {"a": 9.549, "c": 5.228}, "sites": [["Ba", "3d", 0.0096, 0.4399, 0], ["Ba", "3d", 0.3122, 0.2261, 0.465], ["Ru", "1a", 0, 0, 0.0238], ["Ru", "1b", "1/3", "2/3", 0.5598], ["Ru", "1c", "2/3", "1/3", 0.7047], ["O", "1a", 0, 0, 0.6836], ["O", "1b", "1/3", "2/3", 0.2195], ["O", "3d", 0.0549, 0.1949, 0.1644], ["O", "3d", 0.1997, 0.7297, 0.6879], ["O", "3d", 0.4681, 0.2713, 0.9133], ["O", "3d", 0.5276, 0.1348, 0.5017]], "relaxed_in": "r²SCAN", "starting_structure": "a calculated one from the Alexandria database"}, "values": {"log_moment_slope_with_log_volume": 0.03, "hydrostatic_bulk_modulus_GPa": 36.4}, "ground_state": {"method": "r²SCAN", "program": "dft", "energy_above_hull_meV_per_atom": 99, "magnetic_order": "ferrimagnetic", "kind_of_order_is_decided_in_this_method": false}, "notes_on_the_results": {"notes": ["With 2% less and more volume (steps of 0.02 in ln V), and the shape and atoms relaxed, in the same magnetic order, the pressure changes by +0.89 and −0.57 GPa, which is a bulk modulus of 36.4 GPa. Each 1% of volume changes a by −0.03% and c by 1.07%.", "The integral of the spin density's size, which is 0.27 μB per atom, changes by −0.06% when squeezed and by +0.06% when stretched, so d ln m/d ln V is 0.03.", "The remaining notes are on the crystal's structure and ground state.", "A distortion to a lower symmetry strains the crystal by up to 0.6% and shifts atoms by up to 0.08 Å, which is averaged out in the structure that is given.", "The ground state's Fermi level lies about 0.1 eV above a gap of about 0.5 eV, with 1 electron between them for every 23 atoms, and about 0.5 eV below a gap of about 0.3 eV, with 3 holes between them for every 23 atoms.", "The ground state leaves out spin–orbit coupling, which is strong on Ru, and can change or remove the moments, and with them the order and any gap."]}, "run_times": {"this_property": ["r²SCAN relaxation in a fixed cell, 11 runs (46 atoms, 120 k-points, spin-polarised): from 86 min (8 steps) to 5.6 h (15 steps) on 16 vCPUs, summing to 24 h."]}}